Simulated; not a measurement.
{"formula": "B4C", "space_group": "R-3m", "property": "point defect", "of": {"defect": "N on C's site", "site": ["C", "6c", 0, 0, 0.1098]}, "method": {"name": "HSE06 supercell at one k-point, with the atoms held where r²SCAN left them after a search in PBEsol, and corrected for its size", "program": "VASP 6.6.1, with our DFT code for the band gap and the permittivities, and pydefect 0.10.1 for the correction", "known_error": "Twenty donors' levels were 0.13 eV from measured ones on average, but the eight deeper than 0.1 eV were 0.3 off and the worst 1.2."}, "notes": ["Charges from +1 to −1 were calculated, in a supercell of 120 atoms whose images lie 10.3 Å apart. There, at one mean-value k-point, away from Γ, VASP relaxed eleven defect structures with PBEsol, and then, with r²SCAN, the best at each charge that the defect held. A relaxation stops, often at its first step in the second functional, once it is predicted to gain under 4 meV more in the first or 8 meV in the second, and that gain is counted. One that runs out of steps may have up to 50 meV left. The size correction (after Kumagai and Oba) uses a static permittivity of 7.9 to 10.4 by axis. Of two sites it is on the one that is lowest at a charge of +1, by 1.34 eV in PBEsol. Its other charges were started only there, and on another site its levels may differ.", "Only the nearest neighbours are listed, so longer bonds may be left out.", "The remaining notes are on the crystal's structure and ground state.", "A real form can lie above another if it is made at high pressure or temperature. DFT can also misrank two forms, as r²SCAN puts rutile above anatase, and hcp Co above bcc.", "The gap in r²SCAN is typically 20 to 30% too narrow, by our tests."], "caution": "Some of these results are doubtful; see the notes after them.", "structure": {"cell": {"a": 5.632, "c": 12.076}, "sites": [["B", "18h", 0.1079, 0.8921, 0.3861], ["B", "18h", 0.166, 0.834, 0.1404], ["C", "3a", 0, 0, 0], ["C", "6c", 0, 0, 0.1098]], "relaxed_in": "r²SCAN", "starting_structure": "a calculated one from the Alexandria database"}, "values": {"host_band_gap_eV": 2.53, "stable_charges": [1, 0], "transition_levels": [{"charges": "+1/0", "above_valence_band_eV": 1.49, "below_conduction_band_eV": 1.04}]}, "ground_state": {"method": "r²SCAN", "program": "our DFT code", "energy_above_hull_meV_per_atom": 78, "magnetic_order": "none"}, "notes_on_the_results": {"notes": ["VASP then ran HSE06 on three of the defect's structures and on the perfect cell, with the atoms held. Those are the states that were stable in r²SCAN or might become so, and the hybrid hasn't tested any other charge. The valence-band top is the perfect cell's highest level, moved by r²SCAN's step from its k-point to the true top, and the gap of 2.5 eV is HSE06's by our DFT code.", "As the Fermi level rises through the gap, the defect's charge goes from +1 to 0. (+1/0) lies 1.49 eV above the valence-band top and 1.04 eV below the conduction-band bottom. No negative state was found to be stable in the gap (though −1 misses by under 0.01 eV).", "Counting from the valence-band top, the study from r²SCAN's energies, in the same gap, has (+1/0) at 1.55 eV.", "At a charge of +1, it has 1 C at 1.30 Å, where C had 1 C at 1.33 Å. At a charge of 0, with one unpaired electron and 63% of the atoms' spin on one C, it has 1 C at 1.34 Å and 2 B at 1.63 Å, where C had 1 C at 1.33 Å and 2 B at 1.66 Å.", "HSE06 often makes so wide a gap too narrow, by a few tenths of an eV or, in the widest, by over 2 eV, so levels may lie further from one edge or both than is given, and one just inside the true gap may be missed.", "The remaining notes are on the crystal's structure and ground state.", "The crystal lies 78 meV per atom above another structure of this formula, one from the Materials Project in space group Cm."]}, "run_times": {"this_property": ["Our DFT code, r²SCAN single point (15 atoms, 80 k-points): 3 s on 4 vCPUs (AMD EPYC).", "Our DFT code, HSE06 single point with band energies (15 atoms, 80 k-points, bands at 5 k-points): 31 s on 16 vCPUs (AMD EPYC).", "Our DFT code, r²SCAN single point with band energies (15 atoms, 175 k-points, bands at 4 k-points): 7 s on 4 vCPUs (AMD EPYC).", "Our DFT code, r²SCAN DFPT Γ-point phonons, permittivity and Born charges with their ground state (15 atoms, 175 k-points, further k-points of its own for the field's response): 18 s on 16 vCPUs (AMD EPYC).", "pydefect, finite-size charge corrections, 12 runs: 2 to 3 s each on 4 vCPUs (AMD EPYC), summing to 26 s.", "Its runs, timed or not, include those on the perfect crystal, and the semilocal search for the defect's structures."]}}